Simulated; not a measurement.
{"formula": "Cu2HgGeTe2Se2", "space_group": "C2", "property": "Bader charges", "method": {"name": "r²SCAN+rVV10, with Bader's analysis of the density", "program": "our DFT code", "known_error": "In our tests on over 100 crystals, our DFT code's and VASP's mean charges of an element differed by 0.01 e in the median, and by about 0.3 e at most, in perchlorates, where our DFT code's match a calculation with all the electrons."}, "notes": ["A Bader charge is not an oxidation state: in a salt it's usually smaller, and in an alloy it also counts how the atoms share the space.", "Our own script averages the atoms' charges, and gives any maximum of the density on a bond between two like atoms of a non-metal or metalloid to those atoms.", "Electrons between the atoms, as in an electride, count as an atom's unless the density has a maximum there.", "The values leave out spin–orbit coupling.", "The remaining notes are on the crystal's structure and ground state.", "r²SCAN+rVV10 puts Cu's and Ag's filled d levels too high, so such a compound's gap is typically 0.6 to 1.1 eV too narrow, and can close."], "structure": {"cell": {"a": 12.838, "b": 5.965, "c": 5.95, "beta": 116.75}, "sites": [["Cu", "4c", 0.2498, 0, 0.2773], ["Hg", "2a", 0, 0.5035, 0], ["Ge", "2b", 0, 0.0315, 0.5], ["Te", "4c", 0.1416, 0.7773, 0.8699], ["Se", "4c", 0.134, 0.2424, 0.3976]], "relaxed_in": "r²SCAN+rVV10", "starting_structure": "a calculated one from the Open Quantum Materials Database"}, "values": {"mean_charges_e": {"Cu": 0.32, "Hg": 0.27, "Ge": 0.68, "Te": -0.23, "Se": -0.57}, "mean_basin_volumes_Å3": {"Cu": 16.0, "Hg": 27.3, "Ge": 19.0, "Te": 34.3, "Se": 28.3}}, "ground_state": {"method": "r²SCAN+rVV10", "program": "our DFT code", "energy_above_hull_meV_per_atom": 20, "magnetic_order": "none"}, "run_times": {"this_property": ["Our DFT code, r²SCAN+rVV10 single point with Bader charges (8 atoms, 432 k-points): 25 s on 16 vCPUs (AMD EPYC)."]}}